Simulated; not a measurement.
{"formula": "Mg2Ag3Ga", "space_group": "Cmmm", "property": "Bader charges", "method": {"name": "r²SCAN, with Bader's analysis of the density", "program": "our DFT code", "known_error": "In our tests on over 100 crystals, our DFT code's and VASP's mean charges of an element differed by 0.01 e in the median, and by about 0.3 e at most, in perchlorates, where our DFT code's match a calculation with all the electrons."}, "notes": ["Sites are numbered by element in the order of the structure's list, and are given only where an element's atoms differ by 0.05 e or more.", "A Bader charge is not an oxidation state: in a salt it's usually smaller, and in an alloy it also counts how the atoms share the space.", "Our own script averages the atoms' charges, and gives any maximum of the density on a bond between two like atoms of a non-metal or metalloid to those atoms.", "Electrons between the atoms, as in an electride, count as an atom's unless the density has a maximum there."], "values": {"mean_charges_e": {"Mg": 1.57, "Ag": -0.99, "Ga": -0.15}, "charges_of_unlike_sites_e": {"Ag1": -0.75, "Ag2": -1.12}, "mean_basin_volumes_Å3": {"Mg": 6.1, "Ag": 24.6, "Ga": 18.4}}, "structure": {"cell": {"a": 4.391, "b": 13.142, "c": 3.624}, "sites": [["Mg", "4i", 0, 0.3366, 0], ["Ag", "2c", 0.5, 0, 0.5], ["Ag", "4j", 0, 0.1656, 0.5], ["Ga", "2a", 0, 0, 0]], "relaxed_in": "r²SCAN", "starting_structure": "a calculated one from the Alexandria database"}, "ground_state": {"method": "r²SCAN", "program": "our DFT code", "energy_above_hull_meV_per_atom": 26, "magnetic_order": "none"}, "run_times": {"this_property": ["Our DFT code, r²SCAN single point with Bader charges (6 atoms, 864 k-points): 19 s on 4 vCPUs (AMD EPYC)."]}}